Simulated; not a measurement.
{"formula": "Ca3IrIn3Sn2", "space_group": "P-62m", "property": "relaxed structure and formation energy", "method": {"name": "r²SCAN", "program": "dft", "known_error": "On alloys and other crystals with few anions or none in our tests, it missed measured formation enthalpies by 0.05 eV per atom and volumes by 1.5% on average. Its competing phases and elements may have used any of our builds. Put on one zero, their energies agreed within 0.13 meV per atom in nine of ten, but about one magnetic run in fifty ended in another state."}, "notes": ["A learned potential took the relaxation's first steps, and DFT finished it. No distortion of lower symmetry was looked for, except any that an order of spins or orbitals brings, so the crystal may be unstable against one.", "The values with spin–orbit coupling rest on a further run, with no atom moved. All the others leave it out.", "The hull is built from a list of measured and predicted phases of these elements, in the same method. Most of those were relaxed by a learned potential and then loosely by DFT, which in a few left the potential's cell as it was.", "In our tests the cohesive energies of 22 transition metals missed by 0.4 eV per atom on average, and a compound carries its elements' errors in proportion.", "The states at the Fermi level are averaged over about 0.1 eV.", "The formation energy is relative to fcc Ca, fcc Ir, tetragonal In and grey Sn.", "Our list of phases has no other structure of this formula, so none was compared.", "r²SCAN puts grey tin, the reference for Sn, about 0.1 eV per atom too far below white tin, the metal (against the real difference in Mehl et al., arXiv:2010.07168). So a metal's formation energy can be about 0.1 eV too high for each Sn atom, as our fit to measured intermetallics also finds, with a wide scatter. That changes its energy above the hull only where elemental Sn is a competing phase."], "structure": {"cell": {"a": 7.605, "c": 4.499}, "sites": [["Ca", "3f", 0.3979, 0, 0], ["Ir", "1a", 0, 0, 0], ["In", "3g", 0.7676, 0, 0.5], ["Sn", "2d", "1/3", "2/3", 0.5]], "relaxed_in": "r²SCAN", "before_relaxation": {"source": "a calculated one from the Alexandria database", "space_group": "P-62m", "cell": {"a": 7.764, "c": 4.555}, "sites": [["Ca", "3f", 0.3959, 0, 0], ["Ir", "1a", 0, 0, 0], ["In", "3g", 0.7678, 0, 0.5], ["Sn", "2d", "1/3", "2/3", 0.5]]}}, "values": {"formation_energy_eV_per_atom": -0.606, "energy_above_hull_meV_per_atom": 30, "cohesive_energy_eV_per_atom": 3.62, "band_gap_eV": 0.0, "states_at_fermi_level_per_eV_per_atom": 0.68, "unenhanced_sommerfeld_coefficient_mJ_per_K2_per_mol_of_atoms": 1.59, "density_g_per_cm3": 6.59, "volume_Å3_per_atom": 25.04, "magnetic_order": "none", "formation_energy_with_spin_orbit_eV_per_atom": -0.604, "band_gap_with_spin_orbit_eV": 0.0, "states_at_fermi_level_with_spin_orbit_per_eV_per_atom": 0.68, "dimensions_of_bonding": 3, "is_polar": false, "nearest_neighbours_Å": {"Ir–In": 2.86, "In–Sn": 2.99, "Ca–Ir": 3.03}, "neighbours": {"Ca": "1 Ir at 3.03 Å, 4 Sn at 3.24 Å and 6 In (4 at 3.46 and 2 at 3.60 Å)", "Ir": "6 In at 2.86 Å and 3 Ca at 3.03 Å", "In": "2 Ir at 2.86 Å, 2 Sn at 2.99 Å, 2 In at 3.06 Å and 6 Ca (4 at 3.46 and 2 at 3.60 Å)", "Sn": "3 In at 2.99 Å and 6 Ca at 3.24 Å"}, "lowest_mixture_of_other_formulas": [{"formula": "CaIrInSn", "space_group": "Cmc2_1", "share_of_atoms": 0.444, "formation_energy_eV_per_atom": -0.609, "structure_is_from": "OQMD"}, {"formula": "CaIn2", "space_group": "P6_3/mmc", "share_of_atoms": 0.333, "formation_energy_eV_per_atom": -0.594, "structure_is_from": "the Materials Project"}, {"formula": "CaSn", "space_group": "Cmcm", "share_of_atoms": 0.222, "formation_energy_eV_per_atom": -0.75, "structure_is_from": "the Materials Project"}], "energy_above_that_mixture_meV_per_atom": 30}, "notes_on_the_results": {"notes": ["No lower state came from starting with parallel or opposed spins."]}, "run_times": {"relaxation_and_ground_state": ["The learned potential PET-MAD, first guess at the structure, which DFT may not use (9 atoms): 14 s on 4 vCPUs (AMD EPYC).", "r²SCAN single point, 9 runs: from 9 s (9 atoms, 288 k-points, light settings) to 33 s (9 atoms, 54 k-points, spin-polarised) on 4 vCPUs (AMD EPYC), summing to 3.1 min.", "r²SCAN single point (18 atoms, 144 k-points, spin-polarised, light settings): 49 s on 16 vCPUs (AMD EPYC).", "r²SCAN relaxation (9 atoms, 225 k-points, 5 steps): 29 s on 4 vCPUs (AMD EPYC).", "r²SCAN relaxation (9 atoms, 539 k-points, 6 steps): 14 s on 16 vCPUs (AMD EPYC).", "r²SCAN single point with band energies (9 atoms, 225 k-points, bands at 116 k-points): 16 s on 16 vCPUs (AMD EPYC).", "r²SCAN single point with density of states (9 atoms, 112 k-points, 896-point k-mesh for the density of states): 27 s on 4 vCPUs (AMD EPYC).", "r²SCAN+SOC single point with density of states (9 atoms, 112 k-points, 896-point k-mesh for the density of states): 28 s on 16 vCPUs (AMD EPYC).", "Together these used 46 vCPU-minutes."]}}